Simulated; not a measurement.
{"formula": "Ag7Zn3", "space_group": "C2/m", "property": "electric field gradients and quadrupole couplings", "method": {"name": "r²SCAN", "program": "dft", "known_error": "In our tests on 74 crystals, 83 quadrupole couplings of various elements lay typically 10% from the measured ones, and within 25% four times in five, though small ones can be far off."}, "notes": ["The gradients are for atoms at rest. Vzz is the tensor's principal value of largest size. A coupling is the size of eQVzz/h, for the isotope's tabulated quadrupole moment Q (Stone, IAEA, INDC(NDS)-0833, 2021). A site's number counts its element's sites in the structure's order."], "caution": "Some of these results are doubtful; see the notes after them.", "structure": {"cell": {"a": 14.429, "b": 4.084, "c": 5.66, "beta": 102.27}, "sites": [["Ag", "2a", 0, 0, 0], ["Ag", "4i", 0.2028, 0, 0.6149], ["Ag", "4i", 0.3917, 0, 0.1756], ["Ag", "4i", 0.4055, 0, 0.6826], ["Zn", "2c", 0, 0, 0.5], ["Zn", "4i", 0.1981, 0, 0.1149]], "relaxed_in": "r²SCAN", "starting_structure": "a calculated one from the Alexandria database"}, "values": {"sites": {"Ag1": {"Vzz_1e21_V_per_m2": -2.72, "asymmetry": 0.72}, "Ag2": {"Vzz_1e21_V_per_m2": 2.27, "asymmetry": 0.57}, "Ag3": {"Vzz_1e21_V_per_m2": -2.63, "asymmetry": 0.3}, "Ag4": {"Vzz_1e21_V_per_m2": -2.52, "asymmetry": 0.07}, "Zn1": {"Vzz_1e21_V_per_m2": 0.88, "asymmetry": 0.02, "Vzz_axis": "at 87° to its shortest bond (to Ag)", "isotope": "67Zn", "quadrupole_coupling_size_MHz": 2.59, "highest_NQR_line_MHz": 0.778}, "Zn2": {"Vzz_1e21_V_per_m2": -1.07, "asymmetry": 0.5, "Vzz_axis": "at 36° to its shortest bond (to Ag)", "isotope": "67Zn", "quadrupole_coupling_size_MHz": 3.17, "highest_NQR_line_MHz": 0.909}}}, "ground_state": {"method": "r²SCAN", "program": "dft", "energy_above_hull_meV_per_atom": 17, "magnetic_order": "none"}, "notes_on_the_results": {"notes": ["At Zn1, a coarser mesh of k-points changes the gradient by 8%.", "At Zn2, a coarser mesh of k-points changes the gradient by 6%.", "At Ag1, Ag2, Ag3 and Ag4, a coarser mesh of k-points may change the gradient by up to a quarter, or by 0.04 × 10²¹ V/m² where it is small."]}, "run_times": {"this_property": ["r²SCAN single point with electric field gradients, 2 runs (10 atoms): 29 s (1,344 k-points) and 35 s (2,646 k-points) on 16 vCPUs (AMD EPYC)."]}}